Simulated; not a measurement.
{"formula": "LaGaOS2", "space_group": "Pbcm", "property": "point defect", "of": {"defect": "N on S's site", "site": ["S", "4d", 0.0999, 0.8452, 0.25]}, "method": {"name": "r²SCAN supercell at one k-point, searched from several starting structures in PBEsol, corrected for its size, and set against HSE06's band edges", "program": "VASP 6.6.1, with our DFT code for the band edges and the permittivity, and pydefect 0.10.1 for the correction", "known_error": "Twenty-four acceptors' levels were 0.26 eV from measured ones on average, and mostly too deep; formation energies were 0.5 eV off for Schottky and Frenkel pairs, nearly all in halides, and a like calculation of neutral oxygen vacancies was 0.8 eV off."}, "notes": ["Only the nearest neighbours are listed, so longer bonds may be left out.", "The remaining notes are on the crystal's structure and ground state.", "A real form can lie above another if it is made at high pressure or temperature. DFT can also misrank two forms, as r²SCAN puts rutile above anatase, and hcp Co above bcc.", "The gap in r²SCAN is typically 20 to 30% too narrow, by our tests."], "caution": "Some of these results are doubtful; see the notes after them.", "structure": {"cell": {"a": 5.791, "b": 11.51, "c": 5.574}, "sites": [["La", "4d", 0.1501, 0.1075, 0.25], ["Ga", "4d", 0.4815, 0.8351, 0.25], ["O", "4c", 0.3758, 0.25, 0], ["S", "4d", 0.0999, 0.8452, 0.25], ["S", "4d", 0.3427, 0.5096, 0.25]], "relaxed_in": "r²SCAN", "starting_structure": "a calculated one from the Materials Project"}, "values": {"stable_charges": null, "transition_levels": null, "formation_energy_with_fermi_level_at_valence_band_top_eV": null, "formation_energy_with_fermi_level_in_mid_gap_eV": null}, "ground_state": {"method": "r²SCAN", "program": "our DFT code", "energy_above_hull_meV_per_atom": 13, "magnetic_order": "none"}, "notes_on_the_results": {"notes": ["Charges from +3 to −1 were calculated, in a supercell of 80 atoms whose images lie 11.6 Å apart. There, at one mean-value k-point, away from Γ, VASP relaxed 17 defect structures with PBEsol, and then, with r²SCAN, the best at each charge that the defect held. A relaxation stops, often at its first step in the second functional, once it is predicted to gain under 4 meV more in the first or 8 meV in the second, and that gain is counted. One that runs out of steps may have up to 50 meV left. The size correction (after Kumagai and Oba) uses a static permittivity of 16 to 33 by axis. Of two sites it is on the one that is lowest at a charge of −1, by 0.25 eV in PBEsol. Its other charges were started only there, and on another site its levels may differ.", "The band edges are HSE06's, by our DFT code, 3.0 eV apart. Aligned by the mean electrostatic potential, HSE06's valence-band top lies 0.38 eV below r²SCAN's, and its conduction-band bottom 0.31 eV above r²SCAN's, whose gap is 2.36 eV with the supercell's settings. Unless it is said below, a deep level stays put while those edges move, so its depth changes by that edge's shift.", "The defect's levels aren't settled, since at a charge of +3 a run didn't finish or didn't settle.", "The study goes on without counting those runs of the defect, so none of the numbers below is settled. As the Fermi level rises through the gap, the defect's charge goes from +3 to +1, then −1. (+3/+1) lies 0.59 eV above the valence-band top and 2.45 eV below the conduction-band bottom. It takes more than one electron at once (negative U), and there the charge +2 lies 0.21 eV higher. (+1/−1) lies 1.12 eV above the valence-band top and 1.92 eV below the conduction-band bottom. It takes more than one electron at once (negative U), and there the charge 0 lies 0.29 eV higher. A missing state could only deepen the acceptor level.", "At a charge of −1, it has 1 Ga at 1.87 Å and 3 La at 2.37 to 3.18 Å, where S had 1 Ga at 2.21 Å and 4 La at 3.03 to 3.19 Å (of which 1 La is now 3.57 Å away), and lies 0.3 Å off the site. At a charge of +1, it has 1 S at 1.72 Å, 1 Ga at 1.93 Å and 2 La at 2.55 to 3.01 Å, where S had 1 Ga at 2.21 Å and 4 La at 3.03 to 3.19 Å (of which 2 La are now 4.00 to 4.32 Å away), and lies 1.1 Å off the site, and one S atom has moved 0.8 Å towards the defect's site. At a charge of +3, it has 1 S at 1.74 Å, 1 Ga at 1.90 Å and 2 La at 2.55 to 2.75 Å, where S had 1 Ga at 2.21 Å and 4 La at 3.03 to 3.19 Å (of which 2 La are now 4.35 to 4.42 Å away), and lies 1.3 Å off the site, and one S atom has moved 1.0 Å towards the defect's site, and two S have formed a bond of 2.12 Å.", "Formation energy, not settled: 2.53 eV with the Fermi level in mid-gap (0.64 eV at the valence-band top and 1.01 eV at the conduction-band bottom), under the conditions of growth that favour the defect most, with chemical potentials, counted from the elements at 0 K, of −1.03 eV for N and −1.14 eV for S, in equilibrium with N₂ gas at 1000 K and 1 bar, solid La₂O₂S from the Materials Project and solid GaS from the Materials Project.", "At a charge of 0 the defect can capture an electron from the conduction-band bottom, which frees 2.20 eV. Its luminescence isn't settled, since its levels aren't, so these numbers are only for information. The atoms then move, by 5.5 amu^½ Å in mass-weighted distance, and give 0.96 eV to phonons, so the emission peaks at 1.24 eV. Of that relaxation, 0.21 eV is the correction for the cell's size, mostly for the ions' polarisation beyond it. The motion and its forces are only those within the cell. By the forces that set off that motion, the phonons' mean energy is 27 meV, and so the Huang–Rhys factor is 36. That makes the band 0.38 eV wide at half its height in the cold, and 0.55 eV at 300 K. The two states' parabolas cross 0.40 eV up, which is the classical barrier to capture without light. Any error in HSE06's gap passes into these energies. This capture is at the level (0/−1), 0.84 eV above the valence-band top and 2.20 eV below the conduction-band bottom. That isn't among the levels above, since the state at a charge of 0 misses being stable by 0.29 eV where it comes nearest. In that state, with one unpaired electron and 78% of the atoms' spin on one N, it has 1 Ga at 1.91 Å and 2 La at 2.60 to 2.72 Å, where S had 1 Ga at 2.21 Å and 4 La at 3.03 to 3.19 Å (of which 2 La are now 3.53 to 3.87 Å away), and lies 0.6 Å off the site.", "At a charge of +3 at least one starting structure didn't settle, or rearranged the whole cell, and is left out. Much of the conduction-band bottom lies on La, whose 4f levels r²SCAN misplaces, so the defect's levels are less sure than usual.", "The remaining notes are on the crystal's structure and ground state.", "The crystal lies 13 meV per atom above another structure of this formula, one built by analogy with a form of LaGaOSe₂, in space group Pca2_1."]}, "run_times": {"this_property": ["Our DFT code, r²SCAN single point (20 atoms, 24 k-points): 19 s on 4 vCPUs (Intel Xeon).", "Our DFT code, HSE06 single point with band energies (20 atoms, 24 k-points, bands at 3 k-points): 2.1 min on 16 vCPUs (AMD EPYC).", "Our DFT code, r²SCAN single point with band energies (20 atoms, 64 k-points, bands at 4 k-points): 35 s on 4 vCPUs (Intel Xeon).", "Our DFT code, r²SCAN DFPT Γ-point phonons, permittivity and Born charges with their ground state (20 atoms, 48 k-points, further k-points of its own for the field's response): 75 s on 16 vCPUs (AMD EPYC).", "pydefect, finite-size charge corrections, 18 runs: 2 to 4 s each on 4 vCPUs, summing to 43 s.", "Its runs, timed or not, include those on the perfect crystal, and any on an element, but not those behind its hull of competing phases."]}}